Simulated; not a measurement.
{"formula": "CePd2Zn3", "space_group": "P6/mmm", "property": "electron–phonon coupling and superconductivity", "method": {"name": "An attempt at harmonic phonons and their coupling to the electrons by linear response in r²SCAN, without spin–orbit coupling, and then at the isotropic Eliashberg equations, with an assumed μ* of 0.13, the conventional value (arXiv:cond-mat/9604124), which we take at the phonons' root mean square energy", "program": "dft", "known_error": "In our tests on 39 superconductors it gave 0.3 to 5.5 times the measured transition temperature, and typically 1.3 times, on 20 its λ was typically 1.5 times the value inferred from experiment, and a few metals that hardly superconduct, or don't, got transitions of up to 12 K, but no crystal in those tests has f electrons among its bands."}, "notes": ["The remaining notes are on the crystal's structure and ground state.", "r²SCAN leaves the 4f electron of trivalent Ce at the Fermi level, which can make an insulator a metal. A partly filled 4f shell has several states in r²SCAN, and a calculation can end in one that is up to 0.1 eV per atom above the lowest.", "r²SCAN can give a metal moments that are too large, or that the real one lacks, and can choose the wrong order."], "caution": "Some of these results are doubtful; see the notes after them.", "structure": {"cell": {"a": 5.348, "c": 4.291}, "sites": [["Ce", "1a", 0, 0, 0], ["Pd", "2c", "1/3", "2/3", 0], ["Zn", "3g", 0.5, 0, 0.5]], "relaxed_in": "r²SCAN", "starting_structure": "a calculated one from the Materials Project"}, "values": {"electron_phonon_coupling_lambda": null, "superconducting_temperature_K": null}, "ground_state": {"method": "r²SCAN", "program": "dft", "energy_above_hull_meV_per_atom": 0, "magnetic_order": "ferromagnetic", "kind_of_order_is_decided_in_this_method": false}, "notes_on_the_results": {"notes": ["Those differ slightly, which adds to the error of any difference between the runs, and can by itself fail a check.", "No value is given. The ground state has moments, which a run in PBEsol didn't keep, and this calculation is of the crystal without them.", "The run's numbers follow all the same. They may be far off.", "The DFT code relaxed the crystal again in r²SCAN, where its volume is 2.1% smaller and its cell's proportions change by 3%. Linear response gave its harmonic phonons and their coupling to the electrons, on a mesh that stands for a supercell 17 Å wide. The electrons' smearing of 0.4 eV, with which the phonons were calculated, can hide a weak charge-density wave. For the sums over the Fermi surface, the phonons and their coupling were interpolated onto a much denser mesh.", "Coupling: λ = 0.84, with 1.34 states per eV per atom at r²SCAN's Fermi level. The phonons that couple have a logarithmic mean of 12.6 meV and a root mean square of 14.1 meV, so λ⟨ω²⟩ = 168 meV². That product goes inversely as the mass of the atoms that move, so it weighs light atoms most, and compares the strength of scattering only between crystals of like masses. The highest phonon is 30.4 meV.", "Phonons under 11.9 meV give half of λ. By wavevector, the 36% of the zone that couples most strongly gives half. The three lowest of the 18 branches give 25%. By the atoms that move, Ce gives 0.16, Pd gives 0.30 and Zn gives 0.39.", "Transition: the isotropic Eliashberg equations give 6.0 K with an assumed repulsion of μ* = 0.13 at the phonons' root mean square energy, 7.5 K with 0.10 and 4.6 K with 0.16. McMillan's formula gives 6.2 K, and Allen and Dynes's 6.4 K.", "The anisotropic equations, which let the gap vary over the Fermi surface as it can in a clean crystal, and follow the density of states away from the Fermi level, give 7.3 K. At a quarter of that temperature, the middle 90% of the states at the Fermi level have gaps of 0.67 to 1.51 meV, a spread of 79% of their mean.", "The coupling makes the electrons 1 + λ = 1.84 times as heavy, and with that their heat capacity over the temperature is γ = 34.71 mJ/(mol K²) per formula unit. The bands alone give a plasma energy of E = 4.3 eV and a Fermi speed of v = 0.30 × 10⁶ m/s, in the mean over directions. Without defects, the London penetration depth is then ħc√(1 + λ)/E = 62 nm. Mitrović's fit gives a superconducting gap of Δ = 0.954 meV for the isotropic transition, and so a coherence length of ħv/(πΔ(1 + λ)) = 36.4 nm.", "With an eighth of the points on the mesh for the Fermi surface, λ comes out 8% lower, and the transition 1.1 K lower. That is usually mostly the coarser mesh's own error, and no error bar. The full mesh's density of states is within 3% of the converged one. There were 3 runs, in which the phonons' mesh, the k-points and the Fermi surface's mesh stood for supercells of the following widths. At 13, 39 and 87 Å, some phonons came out imaginary between the calculated wavevectors, and λ was 2.90. At 16, 32 and 95 Å, the interpolated phonons lacked their usual correction, and λ was 0.84. The run at 17, 35 and 96 Å gave this result. Since another run had very soft or imaginary phonons, the crystal may be nearly unstable, and the result is rougher than usual. The usual correction of the interpolated phonons, from a finer mesh of k-points, couldn't be had, so they are interpolated plainly, which can put λ a fifth or more off.", "Spin fluctuations are left out, and if they are strong here they would lower the transition, or remove it. r²SCAN treats the f electrons of Ce as ordinary band electrons, which is wrong where they are nearly localised. Their repulsion, which is left out, makes them heavier, and can break pairs or bind them without phonons, so the real heat capacity and transition may be quite different. Spin–orbit coupling is left out, which may matter with Ce.", "The remaining notes are on the crystal's structure and ground state.", "The magnetic order is undecided, since the lowest states are too close to rank with confidence."]}, "run_times": {"this_property": ["r²SCAN single point, 2 runs (6 atoms): 5 s (150 k-points) and 8 s (1,200 k-points) on 4 vCPUs (AMD EPYC).", "r²SCAN relaxation (6 atoms, 441 k-points, 6 steps): 9 s on 4 vCPUs (AMD EPYC).", "r²SCAN DFPT electron–phonon coupling with its ground state, Boltzmann resistivity and Eliashberg equations (6 atoms, 9×9×9 k-mesh, 3×3×3 q-mesh, 20×20×20 fine k- and q-mesh): 18 min on 60 vCPUs (Intel Xeon).", "r²SCAN DFPT electron–phonon coupling with its ground state, Boltzmann resistivity and Eliashberg equations, 2 runs (6 atoms): 64 min (288 k-points, 36-point q-mesh, 7,776-point fine k- and q-mesh) and 3.6 h (8×8×8 k-mesh, 4×4×4 q-mesh, 22×22×22 fine k- and q-mesh) on 60 vCPUs (Intel Xeon).", "Together these used 295 vCPU-hours."]}}